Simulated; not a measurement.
{"formula": "La3HfAs4", "space_group": "Cmmm", "property": "orbital make-up of the electronic states", "method": {"name": "r²SCAN+rVV10, with Löwdin's projections of the states", "program": "our DFT code", "known_error": "In our tests on 61 crystals, our DFT code and VASP agreed within 0.05 eV on a centre and 1 point on a share nine times in ten, but another choice of orbitals often changes a share by 10 to 60% of itself, and typically moves a centre by 0.1 eV, or by 0.3 for an early metal's d and 0.7 for a metal's p."}, "notes": ["Our DFT code projects the states on free atoms' orbitals, made orthogonal by Löwdin's method, and our own script averages over energy, so counts and shares are approximate.", "A shell's centre is the mean energy of the middle 80% of its filled states, over all its element's atoms, and its marks are the means around their 10% and 90% points. Its count includes its share of the bonds, so a formally empty shell has one too.", "Energies are from the Fermi level, and states are counted down to −12 eV, or −17 for La 5d, Hf 5d, As 4s and As 4p. A shell may have gaps between its marks, so its centre is a mean and needn't be a level. Weight in a distant band can pull a mark far out, and the centre too.", "Densities of states are of both spins, and are converged to about 5%, except beside narrow peaks and in dips. Those at the Fermi level are averaged over about 0.1 eV, so beside a steep edge they take in its tail.", "The rest of the states lies in shells that aren't named, such as most elements' outer s, or in no orbital, as between the atoms. Most metals' empty p shells aren't projected on, so their neighbours' counts and shares take in part of that weight.", "The d shell of La is wide enough to take in part of the neighbours' states, so its weight in the filled states and at the Fermi level can be too high.", "The f shell of La is empty in the free atom, so its count is mixed in from other states, and its weight in the filled states and at the Fermi level depends much on the projection.", "These states are calculated without spin–orbit coupling, which would split Hf 5d."], "values": {"filled_shells": {"La 5d": {"electrons_per_atom": 2.0, "centre_eV": null, "lower_mark_eV": null, "upper_mark_eV": -1.1}, "La 4f": {"electrons_per_atom": 0.2, "centre_eV": -1.98, "lower_mark_eV": -5.3, "upper_mark_eV": -0.5}, "Hf 5d": {"electrons_per_atom": 2.7, "centre_eV": null, "lower_mark_eV": null, "upper_mark_eV": -1.2}, "As 4s": {"electrons_per_atom": 1.5, "centre_eV": -10.62, "lower_mark_eV": -11.2, "upper_mark_eV": -9.8}, "As 4p": {"electrons_per_atom": 3.8, "centre_eV": -2.69, "lower_mark_eV": -4.1, "upper_mark_eV": -1.6}}, "states_at_the_fermi_level_per_eV_per_atom": 0.25, "mean_states_per_eV_per_atom_in_ranges_from_the_fermi_level": {"−1.5 to 0 eV": 0.21, "−0.3 to 0 eV": 0.21, "0 to 0.3 eV": 0.35, "0 to 1.5 eV": 0.56}, "shares_at_the_fermi_level_percent": {"La 5d": 47, "Hf 5d": 24, "As 4p": 16, "La 4f": 9, "the rest": 4}, "states_at_the_fermi_level_per_eV_per_atom_of_its_element": {"La 5d": 0.32, "La 4f": 0.061, "Hf 5d": 0.48, "As 4s": 0.002, "As 4p": 0.082}}, "structure": {"cell": {"a": 8.465, "b": 11.891, "c": 4.196}, "sites": [["La", "2a", 0, 0, 0], ["La", "4f", 0.25, 0.25, 0.5], ["Hf", "2b", 0.5, 0, 0], ["As", "4h", 0.2747, 0, 0.5], ["As", "4i", 0, 0.2642, 0]], "relaxed_in": "r²SCAN+rVV10", "starting_structure": "a calculated one from the Alexandria database"}, "ground_state": {"method": "r²SCAN+rVV10", "program": "our DFT code", "energy_above_hull_meV_per_atom": 55, "magnetic_order": "none"}, "notes_on_the_results": {"notes": ["Part of La 5d lies far down, among the s bands, which pull its lower mark down to −9.1 eV, and can pull its centre too, which comes out at −3.05 eV, so neither is given as a value.", "Part of Hf 5d lies far down, among the s bands, which pull its lower mark down to −7.8 eV, and can pull its centre too, which comes out at −2.94 eV, so neither is given as a value.", "Within 1.5 eV of the Fermi level the density of states, per eV and atom and averaged over about 0.1 eV, is highest (1.11) at the upper end of that range. Within 1.5 eV of the Fermi level it is lowest (0.080) at −0.85 eV."]}, "run_times": {"this_property": ["Our DFT code, r²SCAN+rVV10 single point with density of states (8 atoms, 225 k-points, 1,600-point k-mesh for the density of states): 31 s on 16 vCPUs (AMD EPYC)."]}}